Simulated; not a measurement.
{"material": "amorphous SiO₂/largely crystalline HfO₂ with an oxide layer of 75% Gd and 25% Li", "family": "dipole layers between amorphous silica and largely crystalline hafnia", "design": {"dopant": "Gd", "codopant": "Li", "share": 25}, "added_cations_1e14_per_cm2": {"Gd": 5.44, "Li": 1.81}, "method": "Learned potentials made this structure. NEP89 quenched the two films, and PET-MAD relaxed them, and then, with every mass set to 25 u, melted the middle of the stack at 5000 K, held it at 3200 K for 4.5 ps, cooled it to 1400 K in 9 ps and then to 100 K, and relaxed it. r²SCAN in VASP at 420 eV (PAW, Γ point, dipole correction) then relaxed it for up to 12 steps, towards 0.12 eV/Å. Atoms tagged 0 stayed where the potentials put them, and those tagged 2 moved as one body. A threshold shift is the vacuum step of a blank, which is the same stack with a layer of HfO₂, less this stack's. The learned potential is poor for open 4f shells, so it melted Y in place of Gd, and only the DFT relaxation tells the two apart. There Gd is trivalent, with its 4f electrons held in the core, so their levels are left out of the gap. Our DFT code has no PAW file of Eu, Gd or Yb with 4f in the core, so VASP calculated these cells. The undoped ones are our DFT code's.", "check_against_measurements": "This method missed its check: for six elements, differences between mean shifts were 0.32 V off, where 0.25 was allowed and predicting no change gives 0.44. That supports a large change's direction, and not its size. The other quantities are unchecked. Measured with Gd alone, in other stacks: about −0.35 V from a cap of unknown dose, though +0.11 V without the gate's silicon overlayer (Caraveo-Frescas et al., Applied Physics Letters, 2012). No measured shift was compared for Li.", "limits": "There is no silicon channel, gate metal or fixed charge, and the layer was put at the interface by hand. The potentials have no explicit long-range electrostatics. PET-MAD's energies favour large dipoles more than r²SCAN's do, so it probably exaggerates differences between layers. The slab's free faces can set its gap. The melt's height is fixed by an assumed volume for each oxide, which the added thickness mostly repeats.", "note": "This is one small glass. Its step scatters from glass to glass by 0.6 to 1.2 V, depending on the layer, so only the mean of many is a prediction. A state's shares are of its weight inside VASP's PAW spheres, and another division would give other shares.", "zero_of_the_shifts": "The blank only adds HfO₂ to HfO₂, which should shift nothing, yet its vacuum step lies 0.26 ± 0.05 V from that of the stack with no layer, for an unknown cause. So the zero of these shifts is unsure by about that much, and those from the blank were mostly more negative than the measured ones.", "threshold_shift_of_all_cells_V": {"mean": -0.629, "standard_error": 0.085, "cells": 126, "mean_from_the_stack_with_no_layer": -0.366}, "r2SCAN": {"vacuum_step_hafnia_less_silica_eV": -0.54, "slab_gap_eV": 3.985, "highest_filled_state_shares": {"O": 0.93, "Si": 0.0, "Hf": 0.04, "Li": 0.0, "Gd": 0.03}, "lowest_empty_state_shares": {"O": 0.19, "Si": 0.0, "Hf": 0.8, "Li": 0.0, "Gd": 0.01}, "threshold_shift_V": -0.953, "largest_force_left_eV_per_angstrom": 0.114, "dopants": {"Gd": {"effective_coordination_number": 5.07, "oxygen_bond_angstrom": 2.288, "share_of_its_oxygens_on_Si": 0.25, "share_of_its_oxygens_on_Hf": 0.89}, "Li": {"effective_coordination_number": 1.72, "oxygen_bond_angstrom": 1.858, "share_of_its_oxygens_on_Si": 0.5, "share_of_its_oxygens_on_Hf": 0.75}}, "Si_O_Si_bridges": 43, "oxygens_on_one_Si": 10, "O_O_bonds": 0}, "HSE06_on_that_structure": {"slab_gap_eV": 5.013}, "structure_from_the_learned_potentials": {"cell_angstrom": [10.5, 10.5, 29.0], "elements": "O Si Si O O Si Si O O Si O O Si O O O O O Si O O O O O O O O O Si O O Si O O O Si Si O O O Si O O O Si O O Si O O Si Si Si O Si O O O O Si O O Si Si Si O Si Si O O O O Hf Hf O Hf Hf O O O Hf Hf O O O O O O O O O O Hf O O O Hf Hf Hf O O O O O O Hf O Hf O O O O O O O O O Hf Hf Hf O O O Hf O O O Hf O O Hf Hf Hf O O Hf O O Hf O O Hf O Hf Li O O Li Gd O O Gd O O Gd Gd O O O O Gd Gd", "tags": "100010111110100100110000101010101110111100001000010111000110101000100110121112112212122212122221121221112221121211222221211111121211212222111122111111111111111111", "positions_angstrom": [[10.257, 0.152, 10.04], [2.773, 7.508, 6.251], [5.548, 6.995, 7.055], [3.584, 1.217, 7.996], [2.904, 0.889, 10.718], [3.217, 6.475, 8.762], [10.292, 5.203, 10.794], [3.371, 2.459, 12.812], [4.884, 10.057, 9.74], [6.264, 9.7, 10.591], [8.154, 2.473, 9.56], [2.497, 7.604, 7.851], [2.538, 1.177, 12.337], [8.548, 8.969, 6.093], [0.393, 4.509, 6.83], [10.477, 9.323, 12.348], [6.854, 7.806, 7.567], [10.115, 5.268, 9.193], [4.06, 0.933, 9.571], [3.878, 5.702, 15.23], [9.142, 8.653, 8.664], [6.147, 5.694, 6.294], [2.276, 0.732, 5.864], [8.913, 0.657, 7.631], [1.306, 4.707, 11.097], [10.33, 0.14, 5.486], [0.463, 1.542, 16.024], [8.212, 4.478, 7.537], [10.244, 0.325, 11.643], [4.796, 1.503, 5.714], [9.114, 4.212, 11.362], [2.027, 4.667, 6.784], [2.979, 6.622, 10.341], [6.283, 0.024, 12.05], [5.116, 2.135, 9.957], [0.05, 9.358, 9.084], [5.26, 3.705, 9.712], [2.54, 0.013, 13.473], [6.467, 8.169, 10.769], [1.718, 7.464, 12.649], [6.69, 4.342, 6.994], [7.545, 0.778, 5.37], [4.416, 7.71, 6.099], [2.776, 3.269, 6.374], [7.326, 1.069, 12.704], [5.593, 3.934, 8.137], [2.401, 5.958, 5.816], [9.656, 5.201, 7.646], [9.346, 6.672, 7.035], [7.106, 2.592, 12.101], [8.824, 0.057, 6.098], [2.845, 5.243, 11.24], [0.57, 7.937, 11.65], [0.85, 8.352, 10.094], [1.202, 10.078, 6.191], [2.55, 5.073, 8.272], [4.798, 6.534, 8.416], [10.027, 6.643, 11.545], [3.996, 4.371, 10.448], [6.364, 1.635, 6.127], [6.586, 4.413, 10.431], [6.475, 1.238, 7.709], [7.805, 3.379, 10.871], [3.366, 1.736, 6.481], [7.773, 1.135, 8.693], [0.888, 9.844, 7.782], [3.286, 4.818, 16.488], [8.456, 7.984, 7.359], [6.737, 3.186, 5.882], [3.251, 5.384, 12.781], [7.444, 10.489, 9.756], [1.851, 8.677, 5.598], [0.648, 3.588, 15.968], [4.589, 2.127, 23.204], [5.864, 2.106, 19.26], [9.843, 0.65, 17.492], [0.49, 5.776, 18.504], [2.838, 0.979, 23.628], [0.612, 7.748, 15.111], [6.884, 4.606, 14.44], [2.836, 10.045, 22.101], [6.341, 10.043, 22.099], [4.747, 7.349, 18.398], [4.589, 3.38, 21.622], [8.85, 0.778, 12.255], [6.341, 8.67, 23.569], [9.839, 8.669, 23.58], [8.1, 8.632, 21.618], [7.99, 1.473, 16.936], [2.836, 6.231, 23.629], [7.42, 6.972, 18.954], [4.589, 0.656, 21.813], [9.836, 4.79, 22.105], [8.088, 5.908, 21.809], [6.34, 0.978, 23.627], [1.905, 7.242, 19.124], [4.76, 0.426, 19.134], [4.588, 7.378, 23.201], [9.584, 8.002, 16.628], [1.08, 8.632, 21.618], [8.091, 3.382, 21.62], [9.225, 9.772, 15.445], [6.195, 4.679, 20.009], [9.952, 4.723, 19.903], [1.088, 0.659, 21.812], [2.835, 4.791, 22.107], [4.587, 5.905, 21.814], [1.059, 2.466, 19.565], [8.356, 9.502, 17.733], [6.34, 3.42, 23.575], [3.066, 9.535, 19.884], [8.091, 0.659, 21.809], [4.4, 4.587, 17.626], [6.328, 9.84, 19.94], [1.087, 3.381, 21.625], [2.834, 8.671, 23.569], [6.338, 6.23, 23.628], [8.091, 2.126, 23.203], [6.338, 4.792, 22.104], [1.976, 6.387, 14.337], [4.59, 8.63, 21.618], [0.673, 4.974, 14.34], [2.757, 3.42, 15.777], [4.525, 3.672, 19.469], [5.321, 2.64, 15.497], [9.8, 9.797, 20.031], [9.989, 7.614, 18.702], [8.09, 7.378, 23.2], [3.072, 5.087, 20.033], [9.834, 3.418, 23.579], [8.052, 8.651, 19.528], [1.042, 9.138, 19.223], [1.085, 7.379, 23.202], [7.79, 7.27, 15.886], [9.835, 6.226, 23.63], [9.839, 10.04, 22.103], [9.838, 0.975, 23.63], [1.086, 5.906, 21.814], [3.723, 7.275, 19.915], [1.148, 0.675, 18.752], [3.195, 2.085, 19.448], [7.244, 3.0, 15.72], [2.838, 3.42, 23.58], [1.088, 2.125, 23.207], [4.011, 1.659, 16.234], [7.288, 4.188, 17.347], [9.234, 3.54, 15.309], [6.169, 6.586, 10.197], [7.059, 10.247, 16.044], [0.852, 1.355, 12.201], [9.62, 1.99, 19.076], [6.337, 6.162, 17.386], [0.593, 9.409, 17.211], [9.898, 5.828, 16.794], [0.777, 10.003, 14.685], [7.887, 3.323, 19.274], [7.195, 1.146, 14.302], [1.934, 5.66, 16.782], [5.042, 0.141, 17.26], [0.976, 3.673, 17.997], [8.833, 5.55, 14.695], [4.611, 3.847, 13.891]]}, "structure_after_r2SCAN": {"cell_angstrom": [10.5, 10.5, 29.0], "elements": "O Si Si O O Si Si O O Si O O Si O O O O O Si O O O O O O O O O Si O O Si O O O Si Si O O O Si O O O Si O O Si O O Si Si Si O Si O O O O Si O O Si Si Si O Si Si O O O O Hf Hf O Hf Hf O O O Hf Hf O O O O O O O O O O Hf O O O Hf Hf Hf O O O O O O Hf O Hf O O O O O O O O O Hf Hf Hf O O O Hf O O O Hf O O Hf Hf Hf O O Hf O O Hf O O Hf O Hf Li O O Li Gd O O Gd O O Gd Gd O O O O Gd Gd", "tags": "100010111110100100110000101010101110111100001000010111000110101000100110121112112212122212122221121221112221121211222221211111121211212222111122111111111111111111", "positions_angstrom": [[10.328, 0.168, 10.007], [2.773, 7.508, 6.251], [5.548, 6.995, 7.055], [3.584, 1.217, 7.996], [2.918, 0.76, 10.629], [3.217, 6.475, 8.762], [10.309, 5.166, 10.785], [3.481, 2.436, 12.562], [4.936, 9.986, 9.637], [6.302, 9.617, 10.5], [8.156, 2.476, 9.545], [2.497, 7.604, 7.851], [2.644, 1.121, 12.246], [8.548, 8.969, 6.093], [0.393, 4.509, 6.83], [10.514, 9.291, 12.284], [6.854, 7.806, 7.567], [10.115, 5.268, 9.193], [4.095, 0.861, 9.526], [4.124, 5.547, 15.03], [9.142, 8.653, 8.664], [6.147, 5.694, 6.294], [2.276, 0.732, 5.864], [8.913, 0.657, 7.631], [1.309, 4.619, 11.022], [10.33, 0.14, 5.486], [0.586, 1.344, 15.751], [8.212, 4.478, 7.537], [10.32, 0.309, 11.612], [4.796, 1.503, 5.714], [9.098, 4.208, 11.37], [2.027, 4.667, 6.784], [2.987, 6.577, 10.336], [6.314, -0.067, 11.953], [5.148, 2.066, 9.933], [0.05, 9.358, 9.084], [5.258, 3.637, 9.691], [2.75, -0.019, 13.381], [6.54, 8.089, 10.668], [1.829, 7.476, 12.592], [6.69, 4.342, 6.994], [7.545, 0.778, 5.37], [4.416, 7.71, 6.099], [2.776, 3.269, 6.374], [7.372, 0.974, 12.574], [5.593, 3.934, 8.137], [2.401, 5.958, 5.816], [9.656, 5.201, 7.646], [9.346, 6.672, 7.035], [7.075, 2.524, 12.057], [8.824, 0.057, 6.098], [2.839, 5.16, 11.169], [0.643, 7.901, 11.628], [0.84, 8.299, 10.053], [1.202, 10.078, 6.191], [2.55, 5.073, 8.272], [4.798, 6.534, 8.416], [10.096, 6.585, 11.59], [3.974, 4.3, 10.361], [6.364, 1.635, 6.127], [6.555, 4.37, 10.451], [6.475, 1.238, 7.709], [7.8, 3.357, 10.867], [3.366, 1.736, 6.481], [7.773, 1.135, 8.693], [0.888, 9.844, 7.782], [3.427, 4.581, 16.164], [8.456, 7.984, 7.359], [6.737, 3.186, 5.882], [3.293, 5.32, 12.679], [7.476, 10.46, 9.717], [1.851, 8.677, 5.598], [0.767, 3.364, 15.622], [4.718, 1.853, 22.795], [5.966, 1.831, 18.882], [9.967, 0.428, 17.211], [0.589, 5.551, 18.167], [2.967, 0.704, 23.219], [0.602, 7.479, 14.868], [7.048, 4.537, 14.227], [2.965, 9.77, 21.692], [6.47, 9.769, 21.69], [4.82, 7.025, 18.013], [4.717, 3.106, 21.213], [8.893, 0.805, 12.079], [6.47, 8.396, 23.16], [9.968, 8.395, 23.171], [8.228, 8.358, 21.209], [8.126, 1.334, 16.718], [2.965, 5.957, 23.22], [7.524, 6.844, 18.321], [4.718, 0.381, 21.404], [9.965, 4.515, 21.696], [8.217, 5.634, 21.4], [6.468, 0.704, 23.218], [2.02, 6.997, 18.741], [4.845, 0.178, 18.772], [4.717, 7.103, 22.792], [9.649, 7.777, 16.348], [1.209, 8.357, 21.209], [8.22, 3.108, 21.212], [9.363, 9.646, 15.2], [6.32, 4.414, 19.64], [10.084, 4.517, 19.54], [1.216, 0.385, 21.403], [2.964, 4.517, 21.698], [4.716, 5.631, 21.406], [1.256, 2.225, 19.183], [8.508, 9.335, 17.435], [6.469, 3.145, 23.166], [3.195, 9.28, 19.506], [8.219, 0.384, 21.4], [4.508, 4.284, 17.297], [6.441, 9.581, 19.55], [1.216, 3.106, 21.216], [2.963, 8.397, 23.16], [6.467, 5.956, 23.219], [8.219, 1.851, 22.794], [6.467, 4.518, 21.695], [2.09, 6.212, 14.216], [4.718, 8.356, 21.209], [0.831, 4.788, 14.024], [2.867, 3.231, 15.413], [4.677, 3.406, 19.104], [5.493, 2.532, 15.153], [9.923, 9.577, 19.638], [10.103, 7.389, 18.392], [8.219, 7.103, 22.791], [3.182, 4.805, 19.644], [9.963, 3.143, 23.17], [8.166, 8.396, 19.149], [1.172, 8.898, 18.874], [1.214, 7.104, 22.793], [7.918, 7.188, 15.448], [9.964, 5.952, 23.221], [9.968, 9.765, 21.694], [9.967, 0.7, 23.221], [1.215, 5.632, 21.405], [3.828, 6.994, 19.531], [1.307, 0.421, 18.389], [3.342, 1.819, 19.082], [7.435, 2.835, 15.431], [2.967, 3.146, 23.171], [1.216, 1.85, 22.798], [4.152, 1.436, 15.726], [7.398, 3.995, 17.019], [9.376, 3.351, 14.927], [6.052, 6.508, 10.203], [7.163, 9.984, 15.779], [0.947, 1.292, 12.195], [9.834, 1.766, 18.775], [6.395, 5.925, 16.78], [0.714, 9.161, 16.883], [9.989, 5.615, 16.473], [0.969, 9.784, 14.56], [7.991, 2.968, 18.868], [7.327, 0.98, 14.158], [2.067, 5.469, 16.391], [5.104, -0.09, 16.897], [1.11, 3.478, 17.631], [9.046, 5.449, 14.279], [4.876, 3.788, 13.564]]}, "run_times": ["melt and quench of 2 cells with the learned potential PET-MAD, 64 runs (162 atoms): 2,185 to 7,418 s each on 4 vCPUs (AMD EPYC, Intel Xeon).", "r²SCAN relaxation in VASP, 126 runs (162 atoms): 1,263 to 5,955 s each on 16 vCPUs (AMD EPYC, Intel Xeon).", "HSE06 single point in VASP, 4 runs (162 atoms): 1,555 to 2,656 s each on 16 vCPUs (AMD EPYC)."]}